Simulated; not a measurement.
{"series": "A molecule parts over two of the surface's atoms (the proton's relay: none; the surface: hydroxylated MgO(111), with 13.1 bridging OH per nm²; the atoms to which its halves are drawn: Mg and OH)", "what_changes": "the etchant", "about": "These values are gathered from the members' own records, and the series may have further members that aren't given here. A pair of members is compared in the methods that have both. The methods disagree on it if two put it in opposite orders, each by more than any stated margin, and it's otherwise too close to tell if one is within that margin. Signs are counted likewise. A percentage is null where the mean size is within the margin. Agreement between methods doesn't show that they're right.", "quantities": [{"quantity": "the barrier from the lowest earlier minimum on the surface to the saddle, in eV", "methods_and_checks": ["Plane-wave PAW DFT on slabs in VASP 6.6.1, with no zero-point terms. A learned potential proposed the structures, r²SCAN+rVV10 converged them, and any other method is a single point on those. This sort of step hasn't been checked against measurements. Where 17 saddles from the same search were set against experiments, mostly for small molecules on silicon and metals, r²SCAN+rVV10's energy from the gas was off by 0.38 eV on average (70% of their mean size), and too low in 16. These checks, and any counts of repeated searches, are from calculations in our DFT code, another code. The quickest 26 of 28 steps that were searched afresh in both codes had the same sort of outcome, though in one a search found only a part of the path. Their r²SCAN+rVV10 barriers and other energies differed by a mean 0.018 eV (under 2%), and by at most 0.05 eV but for two reaction energies (0.13 and 0.28 eV), whose searches probably found different products. The other 2 weren't compared. RPBE has no dispersion term, so can put a state that dispersion binds, as it does a large adsorbed molecule, far too high. The methods' agreement is therefore also counted without it."], "members": [{"member": "HBr", "note": "No saddle was found, and the barrier is unknown."}, {"member": "HCl", "note": "Its own record lists a doubt. Its path starts with one bond already parted, for which no saddle was located. Its saddle is very loose, or another motion's.", "r²SCAN+rVV10": 0.98, "HSE06-D3(BJ)": 0.85, "rev-vdW-DF2": 0.78, "RPBE": 0.34}, {"member": "HF", "note": "Its own record lists a doubt. Its saddle is very loose, or another motion's.", "r²SCAN+rVV10": 1.28, "HSE06-D3(BJ)": 1.16, "rev-vdW-DF2": 1.06, "RPBE": 0.75}, {"member": "HI", "note": "No saddle was found, and the barrier is unknown."}], "agreement": {"margin": 0.03, "all methods but RPBE": {"on_each_member's_sign": {"agree": 2, "disagree": 0}, "on_each_pair's_order": {"agree": 1, "disagree": 0}}, "all methods": {"on_each_member's_sign": {"agree": 2, "disagree": 0}, "on_each_pair's_order": {"agree": 1, "disagree": 0}}, "HSE06-D3(BJ) against r²SCAN+rVV10": {"on_each_member's_sign": {"agree": 2, "disagree": 0}, "on_each_pair's_order": {"agree": 1, "disagree": 0}, "mean_difference": -0.125, "mean_absolute_difference_as_percent_of_the_mean_size": 11.1, "mean_absolute_difference_in_changes_between_members_as_percent_of_their_mean_size": 3.3}, "rev-vdW-DF2 against r²SCAN+rVV10": {"on_each_member's_sign": {"agree": 2, "disagree": 0}, "on_each_pair's_order": {"agree": 1, "disagree": 0}, "mean_difference": -0.21, "mean_absolute_difference_as_percent_of_the_mean_size": 18.6, "mean_absolute_difference_in_changes_between_members_as_percent_of_their_mean_size": 6.7}, "RPBE against r²SCAN+rVV10": {"on_each_member's_sign": {"agree": 2, "disagree": 0}, "on_each_pair's_order": {"agree": 1, "disagree": 0}, "mean_difference": -0.585, "mean_absolute_difference_as_percent_of_the_mean_size": 51.8, "mean_absolute_difference_in_changes_between_members_as_percent_of_their_mean_size": 36.7}}}, {"quantity": "the largest rise on the whole way from the reactants to the products, any desorption included, in eV", "methods_and_checks": ["Plane-wave PAW DFT on slabs in VASP 6.6.1, with no zero-point terms. A learned potential proposed the structures, r²SCAN+rVV10 converged them, and any other method is a single point on those. This sort of step hasn't been checked against measurements. Where 17 saddles from the same search were set against experiments, mostly for small molecules on silicon and metals, r²SCAN+rVV10's energy from the gas was off by 0.38 eV on average (70% of their mean size), and too low in 16. These checks, and any counts of repeated searches, are from calculations in our DFT code, another code. The quickest 26 of 28 steps that were searched afresh in both codes had the same sort of outcome, though in one a search found only a part of the path. Their r²SCAN+rVV10 barriers and other energies differed by a mean 0.018 eV (under 2%), and by at most 0.05 eV but for two reaction energies (0.13 and 0.28 eV), whose searches probably found different products. The other 2 weren't compared. RPBE has no dispersion term, so can put a state that dispersion binds, as it does a large adsorbed molecule, far too high. The methods' agreement is therefore also counted without it."], "members": [{"member": "HBr", "note": "No saddle was found, and the barrier is unknown."}, {"member": "HCl", "note": "Its own record lists a doubt. Its path starts with one bond already parted, for which no saddle was located. Its saddle is very loose, or another motion's.", "r²SCAN+rVV10": 0.98, "HSE06-D3(BJ)": 0.85, "rev-vdW-DF2": 0.78, "RPBE": 0.4}, {"member": "HF", "note": "Its own record lists a doubt. Its saddle is very loose, or another motion's.", "r²SCAN+rVV10": 1.28, "HSE06-D3(BJ)": 1.16, "rev-vdW-DF2": 1.06, "RPBE": 0.75}, {"member": "HI", "note": "No saddle was found, and the barrier is unknown."}], "agreement": {"margin": 0.03, "all methods but RPBE": {"on_each_member's_sign": {"agree": 2, "disagree": 0}, "on_each_pair's_order": {"agree": 1, "disagree": 0}}, "all methods": {"on_each_member's_sign": {"agree": 2, "disagree": 0}, "on_each_pair's_order": {"agree": 1, "disagree": 0}}, "HSE06-D3(BJ) against r²SCAN+rVV10": {"on_each_member's_sign": {"agree": 2, "disagree": 0}, "on_each_pair's_order": {"agree": 1, "disagree": 0}, "mean_difference": -0.125, "mean_absolute_difference_as_percent_of_the_mean_size": 11.1, "mean_absolute_difference_in_changes_between_members_as_percent_of_their_mean_size": 3.3}, "rev-vdW-DF2 against r²SCAN+rVV10": {"on_each_member's_sign": {"agree": 2, "disagree": 0}, "on_each_pair's_order": {"agree": 1, "disagree": 0}, "mean_difference": -0.21, "mean_absolute_difference_as_percent_of_the_mean_size": 18.6, "mean_absolute_difference_in_changes_between_members_as_percent_of_their_mean_size": 6.7}, "RPBE against r²SCAN+rVV10": {"on_each_member's_sign": {"agree": 2, "disagree": 0}, "on_each_pair's_order": {"agree": 1, "disagree": 0}, "mean_difference": -0.555, "mean_absolute_difference_as_percent_of_the_mean_size": 49.1, "mean_absolute_difference_in_changes_between_members_as_percent_of_their_mean_size": 16.7}}}, {"quantity": "the saddle's energy from the gas, in eV", "methods_and_checks": ["Plane-wave PAW DFT on slabs in VASP 6.6.1, with no zero-point terms. A learned potential proposed the structures, r²SCAN+rVV10 converged them, and any other method is a single point on those. This sort of step hasn't been checked against measurements. Where 17 saddles from the same search were set against experiments, mostly for small molecules on silicon and metals, r²SCAN+rVV10's energy from the gas was off by 0.38 eV on average (70% of their mean size), and too low in 16. These checks, and any counts of repeated searches, are from calculations in our DFT code, another code. The quickest 26 of 28 steps that were searched afresh in both codes had the same sort of outcome, though in one a search found only a part of the path. Their r²SCAN+rVV10 barriers and other energies differed by a mean 0.018 eV (under 2%), and by at most 0.05 eV but for two reaction energies (0.13 and 0.28 eV), whose searches probably found different products. The other 2 weren't compared. RPBE has no dispersion term, so can put a state that dispersion binds, as it does a large adsorbed molecule, far too high. The methods' agreement is therefore also counted without it."], "members": [{"member": "HBr", "note": "No saddle was found, and the barrier is unknown."}, {"member": "HCl", "note": "Its own record lists a doubt. Its path starts with one bond already parted, for which no saddle was located. Its saddle is very loose, or another motion's.", "r²SCAN+rVV10": -0.12, "HSE06-D3(BJ)": -0.34, "rev-vdW-DF2": -0.26, "RPBE": -0.31}, {"member": "HF", "note": "Its own record lists a doubt. Its saddle is very loose, or another motion's.", "r²SCAN+rVV10": 0.39, "HSE06-D3(BJ)": 0.31, "rev-vdW-DF2": 0.22, "RPBE": 0.19}, {"member": "HI", "note": "No saddle was found, and the barrier is unknown."}], "agreement": {"margin": 0.03, "all methods but RPBE": {"on_each_member's_sign": {"agree": 2, "disagree": 0}, "on_each_pair's_order": {"agree": 1, "disagree": 0}}, "all methods": {"on_each_member's_sign": {"agree": 2, "disagree": 0}, "on_each_pair's_order": {"agree": 1, "disagree": 0}}, "HSE06-D3(BJ) against r²SCAN+rVV10": {"on_each_member's_sign": {"agree": 2, "disagree": 0}, "on_each_pair's_order": {"agree": 1, "disagree": 0}, "mean_difference": -0.15, "mean_absolute_difference_as_percent_of_the_mean_size": 58.8, "mean_absolute_difference_in_changes_between_members_as_percent_of_their_mean_size": 27.5}, "rev-vdW-DF2 against r²SCAN+rVV10": {"on_each_member's_sign": {"agree": 2, "disagree": 0}, "on_each_pair's_order": {"agree": 1, "disagree": 0}, "mean_difference": -0.155, "mean_absolute_difference_as_percent_of_the_mean_size": 60.8, "mean_absolute_difference_in_changes_between_members_as_percent_of_their_mean_size": 5.9}, "RPBE against r²SCAN+rVV10": {"on_each_member's_sign": {"agree": 2, "disagree": 0}, "on_each_pair's_order": {"agree": 1, "disagree": 0}, "mean_difference": -0.195, "mean_absolute_difference_as_percent_of_the_mean_size": 76.5, "mean_absolute_difference_in_changes_between_members_as_percent_of_their_mean_size": 2.0}}}, {"quantity": "the reaction energy, in eV", "methods_and_checks": ["Plane-wave PAW DFT on slabs in VASP 6.6.1, with no zero-point terms. A learned potential proposed the structures, r²SCAN+rVV10 converged them, and any other method is a single point on those. This sort of step hasn't been checked against measurements. Where 17 saddles from the same search were set against experiments, mostly for small molecules on silicon and metals, r²SCAN+rVV10's energy from the gas was off by 0.38 eV on average (70% of their mean size), and too low in 16. These checks, and any counts of repeated searches, are from calculations in our DFT code, another code. The quickest 26 of 28 steps that were searched afresh in both codes had the same sort of outcome, though in one a search found only a part of the path. Their r²SCAN+rVV10 barriers and other energies differed by a mean 0.018 eV (under 2%), and by at most 0.05 eV but for two reaction energies (0.13 and 0.28 eV), whose searches probably found different products. The other 2 weren't compared. RPBE has no dispersion term, so can put a state that dispersion binds, as it does a large adsorbed molecule, far too high. The methods' agreement is therefore also counted without it."], "members": [{"member": "HBr", "note": "Its own record lists a doubt.", "r²SCAN+rVV10": -0.38, "HSE06-D3(BJ)": -0.67, "rev-vdW-DF2": -0.37, "RPBE": -0.29}, {"member": "HCl", "note": "Its own record lists a doubt.", "r²SCAN+rVV10": -0.37, "HSE06-D3(BJ)": -0.55, "rev-vdW-DF2": -0.34, "RPBE": -0.25}, {"member": "HF", "note": "Its own record lists a doubt.", "r²SCAN+rVV10": -0.94, "HSE06-D3(BJ)": -0.87, "rev-vdW-DF2": -0.92, "RPBE": -1.05}, {"member": "HI", "note": "Its own record lists a doubt.", "r²SCAN+rVV10": -0.35, "HSE06-D3(BJ)": -0.76, "rev-vdW-DF2": -0.37, "RPBE": -0.32}], "agreement": {"margin": 0.03, "all methods but RPBE": {"on_each_member's_sign": {"agree": 4, "disagree": 0}, "on_each_pair's_order": {"agree": 3, "disagree": 0, "too_close_to_tell": 3}}, "all methods": {"on_each_member's_sign": {"agree": 4, "disagree": 0}, "on_each_pair's_order": {"agree": 3, "disagree": 0, "too_close_to_tell": 3}}, "HSE06-D3(BJ) against r²SCAN+rVV10": {"on_each_member's_sign": {"agree": 4, "disagree": 0}, "on_each_pair's_order": {"agree": 3, "disagree": 0, "too_close_to_tell": 3}, "mean_difference": -0.203, "mean_absolute_difference_as_percent_of_the_mean_size": 46.6, "mean_absolute_difference_in_changes_between_members_as_percent_of_their_mean_size": 87.1}, "rev-vdW-DF2 against r²SCAN+rVV10": {"on_each_member's_sign": {"agree": 4, "disagree": 0}, "on_each_pair's_order": {"agree": 3, "disagree": 0, "too_close_to_tell": 3}, "mean_difference": 0.01, "mean_absolute_difference_as_percent_of_the_mean_size": 3.9, "mean_absolute_difference_in_changes_between_members_as_percent_of_their_mean_size": 9.0}, "RPBE against r²SCAN+rVV10": {"on_each_member's_sign": {"agree": 4, "disagree": 0}, "on_each_pair's_order": {"agree": 3, "disagree": 0, "too_close_to_tell": 3}, "mean_difference": 0.0325, "mean_absolute_difference_as_percent_of_the_mean_size": 17.2, "mean_absolute_difference_in_changes_between_members_as_percent_of_their_mean_size": 42.1}}}]}